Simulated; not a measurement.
{"formula": "YNiSi", "space_group": "P-6m2", "property": "plasma frequency and Fermi velocity", "method": {"name": "r²SCAN", "program": "The DFT code and BoltzTraP2 26.3.1", "known_error": "In our tests on 28 metals, its plasma frequencies missed the measured ones by 13% in the median and were mostly too high, most of all in the magnets Fe and FeSn, at 1.7 and 2.6 times the measured."}, "notes": ["BoltzTraP2 interpolated the bands from 297 irreducible k-points. The sums over the Fermi surface are at 300 K, without spin–orbit coupling. The plasma frequency is Drude's, unscreened. All electrons are taken to have one mean free path λ, which isn't calculated. Correlations that make electrons heavier are left out."], "caution": "The crystal's structure or ground state is in some doubt; see the notes after the results.", "structure": {"cell": {"a": 3.934, "c": 4.07}, "sites": [["Y", "1a", 0, 0, 0], ["Ni", "1d", "1/3", "2/3", 0.5], ["Si", "1f", "2/3", "1/3", 0.5]], "relaxed_in": "r²SCAN", "starting_structure": "a calculated one from the Alexandria database"}, "values": {"plasma_frequency_eV": 5.18, "rms_fermi_velocity_1e5_m_per_s": 4.58, "resistivity_times_mean_free_path_1e-16_ohm_m2": 9.43, "lowest_plasma_frequency_eV": 3.49, "highest_plasma_frequency_eV": 5.85, "resistivity_times_mean_free_path_along_best_axis_1e-16_ohm_m2": 8.06, "resistivity_times_mean_free_path_along_worst_axis_1e-16_ohm_m2": 14.3}, "ground_state": {"method": "r²SCAN", "program": "dft", "energy_above_hull_meV_per_atom": 27, "magnetic_order": "none"}, "notes_on_the_results": {"notes": ["The plasma frequency is 5.85 eV in the ab plane and 3.49 along c, with a root mean square of 5.18. On their own k-mesh, these sums have 0.89 states per eV and atom at the Fermi level.", "The resistivity times λ is 8.06 × 10⁻¹⁶ Ω m² in the ab plane and 14.3 along c, with a harmonic mean of 9.43.", "The remaining notes are on the crystal's structure and ground state.", "The crystal lies 27 meV per atom above another structure of this formula, one built by analogy with a form of CeNiSi, in space group I4_1md.", "Another structure of this formula, one from the Materials Project in space group Pnma, lies 19 meV per atom below the crystal."]}, "run_times": {"this_property": ["r²SCAN single point with band energies, 3 runs (3 atoms, 10×10×10 k-mesh): from 13 s (bands at 133 k-points) to 17 s (bands at 320 k-points) on 4 vCPUs (Intel Xeon), summing to 43 s.", "BoltzTraP2, band interpolation and Boltzmann transport, 2 runs (3 atoms, 4 bands): 6 s (133 irreducible k-points) and 6 s (297 irreducible k-points) on 4 vCPUs (AMD EPYC).", "Together these used 3.7 vCPU-minutes."]}}